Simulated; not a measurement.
{"formula": "Sc4ZrIn5", "space_group": "P4/mmm", "property": "magnetic ground state among collinear orders", "method": {"name": "r²SCAN", "program": "dft", "known_error": "On metals with no moment on V to Ni or in an f shell in our tests, it told rightly whether a magnet has a net moment or is an antiferromagnet in 4 of 7, gave moments to 7 of 18 that have no magnetic order, and made weak magnets' moments several times too large. Its competing phases and elements may have used any of our builds. Put on one zero, their energies agreed within 0.13 meV per atom in nine of ten, but about one magnetic run in fifty ended in another state."}, "notes": ["The moments are spins alone, and a site's is that within a sphere whose radius is about 0.4 of its atom's shortest bond.", "A label such as Sc1 counts that element's sites, in the structure's order.", "r²SCAN can give a metal moments that are too large, or that the real one lacks, and can choose the wrong order."], "caution": "Some of these results are doubtful; see the notes after them.", "structure": {"cell": {"a": 3.177, "c": 21.961}, "sites": [["Sc", "2g", 0, 0, 0.1994], ["Sc", "2g", 0, 0, 0.3998], ["Zr", "1a", 0, 0, 0], ["In", "1d", 0.5, 0.5, 0.5], ["In", "2h", 0.5, 0.5, 0.1003], ["In", "2h", 0.5, 0.5, 0.3]], "relaxed_in": "r²SCAN", "starting_structure": "a calculated one from the Alexandria database"}, "values": {"magnetic_order": "antiferromagnetic", "kind_of_order_is_decided_in_this_method": false, "net_moment_μB_per_formula_unit": 0.0, "site_moments_μB": {"Sc1": [0.41, -0.41], "Sc2": [0.4, -0.4]}, "list_of_orders": [{"order": "the ground state's order (spins opposed in all of the Sc1–Sc2 pairs at 4.41 Å, all of the Sc2–Sc2 pairs at 4.42 Å and all of the Sc1–Sc1 pairs at 8.79 Å)", "energy_meV_per_magnetic_atom": -4.4}, {"order": "spins opposed in all of the Sc1–Sc2 pairs at 4.41 Å, all of the Sc2–Sc2 pairs at 4.42 Å and none of the Sc1–Sc1 pairs at 8.79 Å", "energy_meV_per_magnetic_atom": -3.1}, {"order": "spins opposed in all of the Sc1–Sc2 pairs at 4.41 Å, none of the Sc2–Sc2 pairs at 4.42 Å and none of the Sc1–Sc1 pairs at 8.79 Å", "energy_meV_per_magnetic_atom": -2.8}, {"order": "parallel spins", "energy_meV_per_magnetic_atom": 0}]}, "ground_state": {"method": "r²SCAN", "program": "dft", "energy_above_hull_meV_per_atom": 0}, "notes_on_the_results": {"notes": ["By their coarse meshes of k-points, the list's energies can be several meV off.", "The magnetic order is undecided, since the lowest states are too close to rank with confidence. One of them has a net moment of 0.9 μB per formula unit, and the values are for another. Spins are parallel out to 3.18 Å, and opposed in all of the Sc2–Sc2 pairs at 4.40 Å and in all of the Sc1–Sc2 pairs at 4.40 Å. The spins form alternating (001) layers, 4.4 to 8.8 Å apart.", "This is the lowest state found from 28 collinear starts. The list's distances and energies, per Sc, are from rougher runs with fewer k-points, on the structure relaxed from parallel spins. With the two compared states relaxed and with the full k-points, this state lies 4.8 meV per Sc below parallel spins. The list leaves out further states, from −2.1 up."]}}